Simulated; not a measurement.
{"formula": "ZnSiAs2", "space_group": "I-42d", "property": "electronic permittivity and Born charges", "method": {"name": "HSE06 perturbation theory, with the ions held, on the structure from r²SCAN", "program": "dft", "known_error": "In our tests of HSE06 on 19 crystals without moments, the electronic permittivity was typically 2% from the measured one, and at worst 35% too low."}, "notes": ["The structure's stability wasn't tested in HSE06.", "The remaining notes are on the crystal's structure and ground state.", "The gap in r²SCAN is typically 20 to 30% too narrow, by our tests."], "caution": "Some of these results are doubtful; see the notes after them.", "structure": {"cell": {"a": 5.606, "c": 10.926}, "sites": [["Zn", "4a", 0, 0, 0], ["Si", "4b", 0, 0, 0.5], ["As", "8d", 0.2628, 0.25, 0.125]], "relaxed_in": "r²SCAN", "starting_structure": "a calculated one from the Materials Project"}, "values": {"electronic_permittivity": null, "refractive_index": null, "principal_refractive_indices": null, "birefringence": null, "reflectance_below_the_gap": null, "electronic_polarisability_Å3_per_formula_unit": null, "electronic_permittivity_tensor": null, "born_charges_e": null}, "measured": ["The measured refractive index is 3.2, for light of 11 μm polarised along c, by refraction in a prism (quoted by Durvasula and Murarka, GACIAC HB-84-01, 1984).", "The measured refractive index is 3.173, for light of 11 μm polarised in the basal plane, by refraction in a prism (quoted by Durvasula and Murarka, GACIAC HB-84-01, 1984).", "An index that is measured with visible or near-infrared light lies above its long-wavelength limit, and the more so the nearer the light is to the gap."], "ground_state": {"method": "r²SCAN", "program": "dft", "energy_above_hull_meV_per_atom": 0, "magnetic_order": "none"}, "notes_on_the_results": {"notes": ["The numbers that follow are only as calculated, and are too unsure to count as results. The response to a field didn't converge with the k-points of our usual mesh, and a run on a finer one gave no result.", "Electronic permittivity ε∞, with the ions held: 9.72 in the plane of a and b and 9.87 along c, with a mean of 9.77. Well below the gap and above the vibrations, the mean gives a refractive index of 3.125, and the birefringence is 0.024, with the higher index for a field along c.", "Born charges in e, as means over directions: Zn +1.79 (principal values +1.58, +1.89 and +1.89), Si +1.80, As −1.80.", "Where the gap without exact exchange is narrow or closed, as it is here, HSE06's electronic permittivity can be far off."]}, "run_times": {"this_property": ["HSE06 single point (8 atoms, 75 k-points): 37 s on 16 vCPUs (AMD EPYC).", "HSE06 DFPT permittivity and Born charges with their ground state (8 atoms, 75 k-points): 13 min on 16 vCPUs (AMD EPYC).", "r²SCAN DFPT permittivity and Born charges with their ground state (8 atoms, 75 k-points): 3.0 min on 4 vCPUs (AMD EPYC).", "r²SCAN DFPT permittivity and Born charges with their ground state (8 atoms, 147 k-points, 1,560-point k-mesh for the field's response in a reduced basis): 6.4 min on 16 vCPUs (AMD EPYC).", "HSE06 DFPT permittivity and Born charges with their ground state, unfinished (8 atoms, 6×6×6 k-mesh): 5.0 h on 16 vCPUs (AMD EPYC).", "Together these used 86 vCPU-hours."]}}